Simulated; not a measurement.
{"formula": "SrPt(PO4)2", "space_group": "C2/m", "property": "dielectric response", "method": {"name": "r²SCAN perturbation theory, at 0 K", "program": "dft", "known_error": "In our tests against measurements, in r²SCAN, electronic permittivities under 5, in transition metals' compounds, were typically 10% off (4 crystals), and static ones under 20 were 4% off (85, mostly measured at room temperature)."}, "notes": ["The indices and the reflectance, at normal incidence, hold well below the gap and above the vibrations, and the polarisability is by Clausius and Mossotti's relation. A single permittivity is a mean over directions, and the single index and the reflectance follow from the mean electronic permittivity. The principal indices are listed lowest first, and the birefringence is their spread.", "Tensors have x along a and y in the plane of a and b, and a Born tensor is that of the atom at its site's listed position, with a row for each direction of the field. An element's sites are numbered in the structure's order.", "The listed frequencies are harmonic, at Γ and transverse, with each degenerate set given once. Stability away from Γ wasn't calculated.", "The values leave out spin–orbit coupling.", "The remaining notes are on the crystal's structure and ground state.", "In our tests on compounds of Rh, Ir, Pd, Pt or Au with oxygen or a halogen, the gap in r²SCAN was typically 30 to 50% narrower than HSE06's, which may itself be too wide."], "values": {"static_permittivity": 11.9, "electronic_permittivity": 3.54, "ionic_permittivity": 8.37, "refractive_index": 1.88, "principal_refractive_indices": [1.811, 1.899, 1.933], "birefringence": 0.122, "reflectance_below_the_gap": 0.094, "electronic_polarisability_Å3_per_formula_unit": 16.7, "static_permittivity_tensor": [[8.16, 0, 0.06], [0, 21.4, 0], [0.06, 0, 6.18]], "electronic_permittivity_tensor": [[3.52, 0, -0.14], [0, 3.74, 0], [-0.14, 0, 3.36]], "born_charges_e": [{"site": "Sr", "mean": 2.71, "tensor": [[2.39, 0, -0.08], [0, 2.19, 0], [-0.38, 0, 3.55]]}, {"site": "Pt", "mean": 3.18, "tensor": [[3.57, 0, -0.06], [0, 3.46, 0], [0.22, 0, 2.52]]}, {"site": "P", "mean": 4.04, "tensor": [[4.01, 0, 1.41], [0, 5.01, 0], [-0.78, 0, 3.08]]}, {"site": "O1", "mean": -1.57, "tensor": [[-2.66, 0, -1.66], [0, -0.83, 0], [-0.51, 0, -1.22]]}, {"site": "O2", "mean": -1.81, "tensor": [[-1.72, 0, 0.26], [0, -1.53, 0], [0.72, 0, -2.2]]}, {"site": "O3", "mean": -1.8, "tensor": [[-1.31, -0.92, 0.03], [-0.98, -2.74, 0.53], [0.32, 0.59, -1.35]]}], "infrared_active_frequencies_cm-1": [49, 89, 165, 177, 200, 226, 299, 305, 394, 464, 485, 545, 576, 683, 891, 928, 1012, 1120], "permittivity_that_each_adds": [4.81, 0.6, 0.03, 0.64, 0.36, 0.01, 0.42, 0.18, 0.01, 0.04, 0.13, 0.08, 0.02, 0.08, 0.47, 0.17, 0.18, 0.13], "other_optical_frequencies_cm-1": [107, 162, 230, 234, 322, 376, 426, 497, 532, 551, 665, 966, 971, 1066, 1208], "highest_polar_longitudinal_frequency_cm-1": 1192}, "structure": {"cell": {"a": 7.9, "b": 5.192, "c": 7.467, "beta": 93.97}, "sites": [["Sr", "2a", 0, 0, 0], ["Pt", "2c", 0, 0, 0.5], ["P", "4i", 0.3707, 0, 0.7092], ["O", "4i", 0.2497, 0, 0.541], ["O", "4i", 0.3039, 0, 0.8933], ["O", "8j", 0.0132, 0.2554, 0.2997]], "relaxed_in": "r²SCAN", "starting_structure": "a calculated one, made by putting other elements into a structure from the Materials Project or the Crystallography Open Database and relaxing it with the learned potential PET-OMat"}, "ground_state": {"method": "r²SCAN", "program": "dft", "energy_above_hull_meV_per_atom": 0, "magnetic_order": "none"}, "notes_on_the_results": {"notes": ["Of the 8.37 that the ions add to the mean permittivity, 4.81 comes from the vibration at 49 cm⁻¹ (kinetic energy 68% Sr and 23% O). The polar vibrations' mean frequency, weighted by what each adds and taken over inverse squares, is 63 cm⁻¹.", "The lowest optical vibration's kinetic energy is 68% Sr and 23% O, and the highest one's 58% O and 42% P.", "The structure's symmetry forbids piezoelectricity."]}, "run_times": {"this_property": ["r²SCAN DFPT Γ-point phonons, permittivity and Born charges with their ground state (12 atoms, 96 k-points, further k-points of its own for the field's response): 21 s on 16 vCPUs (AMD EPYC)."]}}